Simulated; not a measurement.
{"formula": "C18H11ClN2S", "space_group": "P-1", "property": "spin–orbit splittings at the band edges", "method": {"name": "r²SCAN with spin–orbit coupling", "program": "dft", "known_error": "In our tests on 11 semiconductors with no atom heavier than tellurium, r²SCAN's split-off energies were typically 5% under the measured ones (in Carrier and Wei, arXiv:cond-mat/0403409), while its gaps are usually too narrow, and its spin splittings have had only one test against measurement (Sakano et al., arXiv:1205.3005)."}, "notes": ["The bands, and so the gap, were made self-consistent with spin–orbit coupling, with no atom moved.", "The crystal has an inversion, which with time reversal keeps every level twofold, so no band's spins are split.", "Coordinates of k are in the reciprocal axes of the conventional cell.", "The remaining notes are on the crystal's structure and ground state.", "In a crystal of molecules, the gap in r²SCAN+rVV10 was typically 35 to 45% narrower than by G₀W₀ in our tests."], "values": {"r²SCAN_gap_without_the_coupling_eV": 2.85, "r²SCAN_gap_with_the_coupling_eV": 2.85, "valence_top_at": "near k = (0.25, 0, −0.25)", "conduction_bottom_at": "zone-boundary point k = (0.5, −0.5, 0)", "valence_spin_splitting_meV": 0, "valence_spin_splitting_coefficient_α_eV_Å": 0, "conduction_spin_splitting_meV": 0, "conduction_spin_splitting_coefficient_α_eV_Å": 0}, "structure": {"cell": {"a": 7.434, "b": 8.7, "c": 11.477, "alpha": 91.28, "beta": 102.82, "gamma": 99.39}, "sites": [["C", "2i", 0.0024, 0.0816, 0.1537], ["C", "2i", 0.0472, 0.6865, 0.7459], ["C", "2i", 0.0721, 0.2155, 0.2293], ["C", "2i", 0.0778, 0.6767, 0.087], ["C", "2i", 0.0809, 0.7399, 0.3269], ["C", "2i", 0.0877, 0.3308, 0.8748], ["C", "2i", 0.0884, 0.3002, 0.7558], ["C", "2i", 0.1881, 0.9532, 0.8988], ["C", "2i", 0.2372, 0.7216, 0.7996], ["C", "2i", 0.2463, 0.7186, 0.1704], ["C", "2i", 0.2503, 0.7508, 0.2911], ["C", "2i", 0.2553, 0.0558, 0.573], ["C", "2i", 0.3074, 0.8542, 0.8765], ["C", "2i", 0.3524, 0.2061, 0.431], ["C", "2i", 0.3466, 0.6158, 0.5246], ["C", "2i", 0.4265, 0.0962, 0.6538], ["C", "2i", 0.4313, 0.7982, 0.3767], ["C", "2i", 0.4714, 0.7386, 0.4906], ["H", "2i", -0.008, 0.584, 0.6854], ["H", "2i", 0.075, 0.6505, -0.0061], ["H", "2i", 0.0793, 0.7648, 0.4196], ["H", "2i", 0.0963, 0.0053, 0.1364], ["H", "2i", 0.1409, 0.9776, 0.5969], ["H", "2i", 0.2189, 0.3092, 0.7274], ["H", "2i", 0.2422, 0.0575, 0.9576], ["H", "2i", 0.3295, 0.6446, 0.7814], ["H", "2i", 0.3764, 0.7228, 0.1415], ["H", "2i", 0.4558, 0.8799, 0.9184], ["H", "2i", 0.4499, 0.045, 0.7396], ["N", "2i", 0.2185, 0.1075, 0.4627], ["N", "2i", 0.2509, 0.5114, 0.553], ["S", "2i", 0.3167, 0.2719, 0.2851], ["Cl", "2i", 0.3004, 0.3809, 0.9783]], "relaxed_in": "r²SCAN+rVV10", "starting_structure": "a measured one from the Crystallography Open Database"}, "ground_state": {"method": "r²SCAN+rVV10", "program": "dft", "energy_above_hull_meV_per_atom": 284, "magnetic_order": "none"}, "notes_on_the_results": {"notes": ["Without the coupling, neither edge is a threefold level that lies clear of the other bands, so no split-off energy is given.", "The remaining notes are on the crystal's structure and ground state.", "Its volume ends 6% smaller than in the measured structure from which it began. The calculation leaves out thermal and zero-point expansion."]}, "run_times": {"this_property": ["r²SCAN single point, 2 runs (66 atoms): 10 s (12 k-points) and 36 s (60 k-points) on 16 vCPUs (Intel Xeon).", "r²SCAN single point with band energies, 2 runs (66 atoms, 12 k-points): 16 s (bands at 52 k-points) and 48 s (bands at 95 k-points) on 16 vCPUs.", "r²SCAN+SOC single point with band energies (66 atoms, 12 k-points, with a search for the band edges over many further k-points): 22 s on 16 vCPUs (AMD EPYC).", "Together these used 35 vCPU-minutes."]}}